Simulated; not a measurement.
{"formula": "La3NiGa8Al2", "space_group": "Pmmm", "property": "orbital make-up of the electronic states", "method": {"name": "r²SCAN, with Löwdin's projections of the states", "program": "our DFT code", "known_error": "In our tests on 61 crystals, our DFT code and VASP agreed within 0.05 eV on a centre and 1 point on a share nine times in ten, but another choice of orbitals often changes a share by 10 to 60% of itself, and typically moves a centre by 0.1 eV, or by 0.3 for an early metal's d and 0.7 for a metal's p."}, "notes": ["Our DFT code projects the states on free atoms' orbitals, made orthogonal by Löwdin's method, and our own script averages over energy, so counts and shares are approximate.", "A shell's centre is the mean energy of the middle 80% of its filled states, over all its element's atoms, and its marks are the means around their 10% and 90% points. Its count includes its share of the bonds, so a formally empty shell has one too.", "Energies are from the Fermi level, and states are counted down to −12 eV, or −17 for La 5d, Ga 4s, Ga 4p and Al 3p. A shell may have gaps between its marks, so its centre is a mean and needn't be a level. Weight in a distant band can pull a mark far out, and the centre too.", "Densities of states are of both spins, and are converged to about 5%, except beside narrow peaks and in dips. Those at the Fermi level are averaged over about 0.1 eV, so beside a steep edge they take in its tail.", "The rest of the states lies in shells that aren't named, such as most elements' outer s, or in no orbital, as between the atoms. Most metals' empty p shells aren't projected on, so their neighbours' counts and shares take in part of that weight.", "The d shell of La is wide enough to take in part of the neighbours' states, so its weight in the filled states and at the Fermi level can be too high.", "The f shell of La is empty in the free atom, so its count is mixed in from other states, and its weight in the filled states and at the Fermi level depends much on the projection."], "structure": {"cell": {"a": 4.274, "b": 4.318, "c": 15.432}, "sites": [["La", "1a", 0, 0, 0], ["La", "2s", 0.5, 0, 0.2518], ["Ni", "1d", 0.5, 0, 0.5], ["Ga", "2r", 0, 0.5, 0.1586], ["Ga", "2r", 0, 0.5, 0.3174], ["Ga", "2t", 0.5, 0.5, 0.0808], ["Ga", "2t", 0.5, 0.5, 0.4162], ["Al", "2q", 0, 0, 0.4163]], "relaxed_in": "r²SCAN", "starting_structure": "a calculated one, made by putting other elements into a structure from the Materials Project or the Crystallography Open Database and relaxing it with the learned potential PET-OMat"}, "values": {"filled_shells": {"La 5d": {"electrons_per_atom": 2.1, "centre_eV": -2.19, "lower_mark_eV": -7.0, "upper_mark_eV": -0.4}, "La 4f": {"electrons_per_atom": 0.1, "centre_eV": -1.62, "lower_mark_eV": -4.9, "upper_mark_eV": -0.3}, "Ni 3d": {"electrons_per_atom": 8.9, "centre_eV": -2.32, "lower_mark_eV": -3.4, "upper_mark_eV": -1.4}, "Ga 4s": {"electrons_per_atom": 1.0, "centre_eV": -6.89, "lower_mark_eV": -9.3, "upper_mark_eV": -3.3}, "Ga 4p": {"electrons_per_atom": 2.2, "centre_eV": -2.94, "lower_mark_eV": -7.4, "upper_mark_eV": -0.7}, "Al 3p": {"electrons_per_atom": 2.0, "centre_eV": -3.64, "lower_mark_eV": -8.4, "upper_mark_eV": -0.9}}, "states_at_the_fermi_level_per_eV_per_atom": 0.26, "mean_states_per_eV_per_atom_in_ranges_from_the_fermi_level": {"−1.5 to 0 eV": 0.51, "−0.3 to 0 eV": 0.28, "0 to 0.3 eV": 0.29, "0 to 1.5 eV": 0.37}, "shares_at_the_fermi_level_percent": {"La 5d": 43, "Ga 4p": 33, "Al 3p": 8, "La 4f": 5, "Ni 3d": 3, "Ga 4s": 3, "the rest": 4}, "states_at_the_fermi_level_per_eV_per_atom_of_its_element": {"La 5d": 0.53, "La 4f": 0.062, "Ni 3d": 0.12, "Ga 4s": 0.012, "Ga 4p": 0.15, "Al 3p": 0.15}}, "ground_state": {"method": "r²SCAN", "program": "our DFT code", "energy_above_hull_meV_per_atom": 18, "magnetic_order": "none"}, "notes_on_the_results": {"notes": ["Within 1.5 eV of the Fermi level the density of states, per eV and atom and averaged over about 0.1 eV, is highest (0.69) at +1.30 eV. Within 1.5 eV of the Fermi level it is lowest (0.21) at +0.80 eV."]}, "run_times": {"this_property": ["Our DFT code, r²SCAN single point with density of states (14 atoms, 192 k-points, 1,125-point k-mesh for the density of states): 40 s on 16 vCPUs (AMD EPYC)."]}}